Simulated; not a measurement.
{"formula": "YRu2Si2", "space_group": "I4/mmm", "property": "surface energy and work function", "of": {"face": "(1 0 1)", "termination": "Si, with Ru at 0.45 Å beneath it as cut"}, "method": {"name": "r²SCAN on a slab", "program": "dft", "known_error": "In our r²SCAN tests, work functions were 0.2 eV too low on average and up to 0.7 (37 faces of 16 crystals), and five elements' mean surface energies within 21% of measurement; compounds' are untested."}, "notes": ["The surface stress is rough: in our test on one face of a metal, it went from 0.8 to 1.9 N/m with the mesh and the thickness.", "The slab is bare and stoichiometric. A learned potential (PET-OMat) chose its cut and starting positions, from which r²SCAN relaxed it. A reconstruction may have been missed, and no other thickness was tried."], "structure": {"cell": {"a": 4.166, "c": 9.533}, "sites": [["Y", "2a", 0, 0, 0], ["Ru", "4d", 0, 0.5, 0.25], ["Si", "4e", 0, 0, 0.367]], "relaxed_in": "r²SCAN", "starting_structure": "a calculated one from the Materials Project", "slab": {"atoms": 20, "thickness_A": 15.3, "surface_cell": {"a": 4.17, "b": 5.6, "gamma": 111.8}}}, "values": {"surface_energy_J_per_m2": 2.33, "work_function_eV": 4.75, "tensile_surface_stress_averaged_over_directions_N_per_m": 1.7, "outer_atoms_move_out_from_slab_middle_A": {"Si": -0.04}}, "ground_state": {"method": "r²SCAN", "program": "dft", "energy_above_hull_meV_per_atom": 0, "magnetic_order": "none"}, "notes_on_the_results": {"notes": ["The cut breaks 18.5 Y–Si (3.21 Å), 9.2 Ru–Ru (2.95 Å), 9.2 Ru–Si (2.36 Å), 9.2 Y–Ru (3.17 Å) and 4.6 Si–Si (2.54 Å) bonds per nm², for the two new faces together."]}, "run_times": {"this_property": ["The learned potential PET-OMat, first guess at the structure, which DFT may not use (5 atoms): 10 s on 4 vCPUs (Intel Xeon).", "The learned potential PET-OMat, screening and relaxations of candidate slabs, 3 runs (at most 112 atoms): from 28 s (1 face) to 3.1 min (12 faces) on 16 vCPUs (AMD EPYC), summing to 4.2 min.", "r²SCAN relaxation in a fixed cell, 4 runs (cell with vacuum): from 10 s (15 atoms, 81 k-points, 5 steps) to 49 s (30 atoms, 45 k-points, 5 steps) on 16 vCPUs (AMD EPYC), summing to 1.9 min.", "r²SCAN single point, 4 runs: from 25 s (15 atoms, 169 k-points, cell with vacuum) to 51 s (5 atoms, 2,366 k-points) on 4 vCPUs (AMD EPYC), summing to 2.3 min.", "r²SCAN single point, 4 runs: from 18 s (10 atoms, 1,400 k-points) to 43 s (30 atoms, 91 k-points, cell with vacuum) on 16 vCPUs (AMD EPYC), summing to 2.0 min.", "Together these used 2.3 vCPU-hours.", "These runs were for 4 cuts of its faces together."]}}